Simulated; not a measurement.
{"formula": "BaSeS3", "space_group": "Pnma", "property": "effective masses", "method": {"name": "r²SCAN+rVV10 without spin–orbit coupling or phonons, as the bare bands' conductivity masses, averaged over each edge's carriers at 300 K", "program": "The DFT code and BoltzTraP2 26.3.1", "known_error": "In our tests against HSE06 with spin–orbit coupling, r²SCAN's mean masses were 8% off for the electrons of 12 semiconductors and 13% off for the holes of nine, which were mostly too light."}, "notes": ["A carrier's mass is the harmonic mean over directions.", "The distance to the next band is the least at one k-point, among the states within 0.1 eV of the edge.", "Coordinates of k are in the reciprocal axes of the conventional cell.", "The remaining notes are on the crystal's structure and ground state.", "The gap in r²SCAN+rVV10 is typically 20 to 30% too narrow, by our tests."], "structure": {"cell": {"a": 7.197, "b": 6.701, "c": 10.93}, "sites": [["Ba", "4c", 0.2473, 0.25, 0.0846], ["Se", "4c", 0.0056, 0.25, 0.7453], ["S", "4c", 0.142, 0.25, 0.5646], ["S", "8d", 0.1323, 0.5084, 0.8382]], "relaxed_in": "r²SCAN+rVV10", "starting_structure": "a calculated one from the Alexandria database"}, "values": {"electron_mass_mₑ": 0.71, "electron_masses_by_direction_mₑ": {"along b": 0.42, "along a": 0.99, "along c": 1.2}, "electron_density_of_states_mass_mₑ": 0.75, "effective_density_of_conduction_states_at_300_K_per_cm3": 1.6e+19, "conduction_bottom_at": "Γ", "distance_to_the_next_conduction_band_eV": 0.37, "hole_mass_mₑ": 1.3, "hole_masses_by_direction_mₑ": {"along c": 0.82, "along b": 1.2, "along a": 4.9}, "hole_density_of_states_mass_mₑ": 5.4, "effective_density_of_valence_states_at_300_K_per_cm3": 3.1e+20, "valence_top_at": "near k = (0.27, 0.4, 0)", "distance_to_the_next_valence_band_eV": 0.0}, "ground_state": {"method": "r²SCAN+rVV10", "program": "dft", "energy_above_hull_meV_per_atom": 35, "magnetic_order": "none"}, "run_times": {"this_property": ["r²SCAN+rVV10 single point with band energies, 6 runs (20 atoms, 24 k-points): from 13 s (bands at 27 k-points) to 33 s (bands at 320 k-points) on 16 vCPUs (AMD EPYC), summing to 2.6 min.", "r²SCAN+rVV10 single point with band energies (20 atoms, 24 k-points, bands at 1 k-point): 14 s on 4 vCPUs (AMD EPYC).", "BoltzTraP2, band interpolation and Boltzmann transport (20 atoms, 10 bands, 631 irreducible k-points): 12 s on 4 vCPUs (Intel Xeon).", "Together these used 43 vCPU-minutes."]}}